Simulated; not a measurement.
{"formula": "Pt4SeS3", "space_group": "P-4m2", "property": "electric field gradients and quadrupole couplings", "method": {"name": "r²SCAN", "program": "dft", "known_error": "In our tests on 74 crystals, 83 quadrupole couplings of various elements lay typically 10% from the measured ones, and within 25% four times in five, though small ones can be far off."}, "notes": ["The gradients are for atoms at rest. Vzz is the tensor's principal value of largest size. A coupling is the size of eQVzz/h, for the isotope's tabulated quadrupole moment Q (Stone, IAEA, INDC(NDS)-0833, 2021). A site's number counts its element's sites in the structure's order.", "Spin–orbit coupling is left out, which can move the gradients at and beside Pt. In our tests it moved some heavy elements' by next to nothing, and Bi's in Bi₂Se₃ by over half."], "caution": "Some of these results are doubtful; see the notes after them.", "structure": {"cell": {"a": 3.536, "c": 12.395}, "sites": [["Pt", "2g", 0, 0.5, 0.1331], ["Pt", "2g", 0, 0.5, 0.6221], ["Se", "1a", 0, 0, 0], ["S", "1d", 0, 0, 0.5], ["S", "2e", 0, 0, 0.2556]], "relaxed_in": "r²SCAN", "starting_structure": "a calculated one from the Materials Project"}, "values": {"sites": {"Pt1": {"Vzz_1e21_V_per_m2": null}, "Pt2": {"Vzz_1e21_V_per_m2": null}, "Se": {"Vzz_1e21_V_per_m2": 7.48, "asymmetry": 0.0}, "S1": {"Vzz_1e21_V_per_m2": 2.19, "asymmetry": 0.0, "Vzz_axis": "along c", "isotope": "33S", "quadrupole_coupling_size_MHz": 3.68, "highest_NQR_line_MHz": 1.84}, "S2": {"Vzz_1e21_V_per_m2": 2.41, "asymmetry": 0.03, "Vzz_axis": "along c", "isotope": "33S", "quadrupole_coupling_size_MHz": 4.04, "highest_NQR_line_MHz": 2.02}}}, "ground_state": {"method": "r²SCAN", "program": "dft", "energy_above_hull_meV_per_atom": 14, "magnetic_order": "none"}, "notes_on_the_results": {"notes": ["In 10²¹ V/m², Vzz comes out as +9.94 (asymmetry 0.78) at Pt1 and +11.4 (asymmetry 0.95) at Pt2. That isn't given as a value, since it's what is left of large parts that cancel, on which our codes have disagreed.", "By Löwdin's projections, S1's p orbital along the axis of Vzz holds 1.42 electrons, and the two across it 1.50 each on average; S2's p orbital along the axis of Vzz holds 1.42 electrons, and the two across it 1.50 each on average. These counts move charge from anions to cations, so they compare only between sites with like neighbours, and to about 0.03 electron. In our tests an imbalance of under 0.2 electron followed the gradient poorly.", "Where the asymmetry is near 1, Vzz's sign and axis say little.", "The remaining notes are on the crystal's structure and ground state.", "At its size, the gap in r²SCAN is typically 20 to 40% too narrow, by our tests, and can be under half the real one."]}, "run_times": {"this_property": ["r²SCAN single point with electric field gradients (8 atoms, 256 k-points): 14 s on 4 vCPUs (AMD EPYC).", "r²SCAN single point (8 atoms, 256 k-points): 16 s on 4 vCPUs (AMD EPYC).", "Together these used 2.0 vCPU-minutes."]}}